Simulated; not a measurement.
{"formula": "SrP3", "space_group": "C2/m", "property": "point defect", "of": {"defect": "Sr vacancy", "site": ["Sr", "4i", 0.0423, 0, 0.2401]}, "method": {"name": "r²SCAN supercell at one k-point, searched from several starting structures in PBEsol, corrected for its size, and set against HSE06's band edges", "program": "VASP 6.6.1, with our DFT code for the band edges and the permittivity, and pydefect 0.10.1 for the correction"}, "notes": ["Two or more of the vacancy's holes can bond the anions around it in many ways, and the search began from few of those. In our tests on cations' vacancies a wider one lowered some states by over 1 eV, and changed the stable charges of 25 of 38, mostly by adding a positive one low in the gap. So at the charges that hold that many holes the energy may be too high, and a stable charge or a level may be missing or wrong. Whether a charge more positive than −1 is stable isn't known, since that turns on an energy that this method can't give."], "caution": "Some of these results are doubtful; see the notes after them.", "structure": {"cell": {"a": 11.533, "b": 7.442, "c": 8.612, "beta": 103.82}, "sites": [["Sr", "4i", 0.0423, 0, 0.2401], ["Sr", "4i", 0.2933, 0, 0.7234], ["P", "4i", 0.3275, 0, 0.3396], ["P", "4i", 0.4154, 0, 0.1338], ["P", "8j", 0.0976, 0.263, 0.5235], ["P", "8j", 0.1513, 0.2476, 0.987]], "relaxed_in": "r²SCAN", "starting_structure": "a calculated one from the Materials Project"}, "values": {"host_band_gap_eV": 0.97, "stable_charges": [-1, -2], "further_charges_may_be_stable": true, "transition_levels": [{"charges": "-1/-2", "above_valence_band_eV": null, "below_conduction_band_eV": null}], "formation_energy_with_fermi_level_at_valence_band_top_eV": {"-1": null, "-2": 1.91}, "formation_energy_with_fermi_level_in_mid_gap_eV": 0.94, "growth_for_these_energies": {"favours_the_defect": "most", "chemical_potentials_from_elements_at_0_K_eV": {"Sr": -2.94}, "in_equilibrium_with": ["solid SrP₇ (structure by analogy)"]}, "opposite_growth": {"chemical_potentials_from_elements_at_0_K_eV": {"Sr": -2.32}, "in_equilibrium_with": ["solid SrP₂ from the Materials Project"], "adds_to_formation_energy_eV": 0.62}}, "ground_state": {"method": "r²SCAN", "program": "our DFT code", "energy_above_hull_meV_per_atom": 0, "magnetic_order": "none"}, "notes_on_the_results": {"notes": ["Charges from +2 to −2 were calculated, in a supercell of 48 atoms whose images lie 9.9 Å apart. There, at one mean-value k-point, away from Γ, VASP relaxed ten defect structures with PBEsol, and then, with r²SCAN, the best at each charge that the defect held. A relaxation stops, often at its first step in the second functional, once it is predicted to gain under 4 meV more in the first or 8 meV in the second, and that gain is counted. One that runs out of steps may have up to 50 meV left. The size correction (after Kumagai and Oba) uses a static permittivity of 12.3 to 17.6 by axis. Of two sites it is on the one that is lowest at a charge of 0, by 0.41 eV in PBEsol. Its other charges were started only there, and on another site its levels may differ.", "Aligned by the mean electrostatic potential, HSE06's valence-band top lies 0.27 eV below r²SCAN's, and its conduction-band bottom 0.11 eV above r²SCAN's, whose gap is 0.59 eV with the supercell's settings. Unless it is said below, a deep level stays put while those edges move, so its depth changes by that edge's shift.", "The level (−1/−2) isn't settled: at a charge of −1, its hole might trap itself in so polar a crystal, and no distortion that would trap it was calculated. It isn't known whether the defect can turn positive.", "At a charge of −2, its 9 nearest P (at first 3.07 to 3.49 Å away) move about 0.05 Å outwards.", "These further numbers aren't settled. With a calculated band mass of 0.54 free-electron masses, a hydrogen-like model would bind the hole at a charge of −1 by roughly 0.14 eV.", "These numbers aren't settled, and are only for information. With the Fermi level at the valence-band top, the formation energy came out at 1.73 eV or less at a charge of 0 and 1.77 eV or less at −1. A bound isn't a run's energy, but that of the next charge with a weakly bound carrier added.", "With the Fermi level less than 0.01 eV below the conduction-band bottom its energy is below zero, so it would form until it had pushed the Fermi level back.", "The remaining notes are on the crystal's structure and ground state.", "At its size, the gap in r²SCAN is typically 20 to 40% too narrow, by our tests, and can be under half the real one."], "on_the_method": {"known_error": "This sort of defect wasn't checked systematically, but donors' levels deeper than 0.1 eV were 0.4 eV from measured ones on average, and anion vacancies' 0.6 eV; formation energies were 0.5 eV off for Schottky and Frenkel pairs, nearly all in halides, and a like calculation of neutral oxygen vacancies was 0.8 eV off."}}, "run_times": {"this_property": ["Our DFT code, r²SCAN single point (16 atoms, 30 k-points): 11 s on 4 vCPUs (AMD EPYC).", "Our DFT code, HSE06 single point with band energies (16 atoms, 48 k-points, bands at 3 k-points): 2.3 min on 16 vCPUs (Intel Xeon).", "Our DFT code, r²SCAN single point with band energies (16 atoms, 75 k-points, bands at 4 k-points): 8 s on 4 vCPUs (AMD EPYC).", "Our DFT code, r²SCAN DFPT Γ-point phonons, permittivity and Born charges with their ground state (16 atoms, 128 k-points, further k-points of its own for the field's response): 3.6 min on 16 vCPUs (AMD EPYC).", "pydefect, finite-size charge corrections, 8 runs: 2 to 3 s each on 4 vCPUs (AMD EPYC), summing to 21 s.", "Its runs, timed or not, include those on the perfect crystal, and any on an element, but not those behind its hull of competing phases."]}}